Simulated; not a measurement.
{"formula": "PtS", "space_group": "P4_2/mmc", "property": "quasiparticle band gap", "method": {"name": "G₀W₀ from r²SCAN with the DFT code's correction for the incomplete basis, without phonons or spin–orbit coupling, but for the values that name the coupling", "program": "The DFT code, with the basis correction from", "known_error": "In our tests on 13 compounds of Ru, Pd, Os, Ir or Pt, G₀W₀ from r²SCAN with the basis correction and the self-energy's diagonal alone missed 8 measured band gaps by 0.1 eV on average (by 13% in the median) and by 0.3 at worst, and was too wide in 5 and too narrow in 3. It lay from 0.12 eV below to 0.54 eV above the 5 measured optical gaps, which excitons can lower, and differed from them by 10% in the median. Spin–orbit coupling was included in those tests."}, "notes": ["For the gap with spin–orbit coupling, each band edge is moved as the coupling moves it in r²SCAN."], "caution": "Some of these results are doubtful; see the notes after them.", "structure": {"cell": {"a": 3.495, "c": 6.112}, "sites": [["Pt", "2c", 0, 0.5, 0], ["S", "2e", 0, 0, 0.25]], "relaxed_in": "r²SCAN", "starting_structure": "a measured one from the Crystallography Open Database"}, "values": {"band_gap_eV": 1.37, "gap_type": "direct, or nearly so", "valence_top_at": "M", "conduction_bottom_at": "M", "least_direct_gap_eV": 1.37, "numerical_error_eV": 0.25, "quasiparticle_weight_at_valence_top": 0.75, "quasiparticle_weight_at_conduction_bottom": 0.76, "gap_between_the_same_states_in_r²SCAN_eV": 0.79, "gap_between_the_same_states_with_bare_exchange_eV": 8.4, "band_gap_with_spin_orbit_eV": 1.28, "least_direct_gap_with_spin_orbit_eV": 1.28}, "measured": ["Measured: band gap 1.4 eV (powder, diffuse reflectance).", "Measured: band gap 0.64 eV (thermal gap).", "Measured: optical gap 0.8 eV (300 K, direct).", "Measured: optical gap 1.4 eV (at an unstated temperature, by diffuse reflectance).", "Measured: optical gap 0.8 eV (298 K)."], "ground_state": {"method": "r²SCAN", "program": "dft", "energy_above_hull_meV_per_atom": 0, "band_gap_eV": 0.79, "band_gap_with_spin_orbit_eV": 0.7, "magnetic_order": "none"}, "notes_on_the_results": {"notes": ["Other k-points, in another valley or along a flat band, lie so near an edge in energy that whether the gap is direct is too close to tell.", "On 128 k-points, with the screening and the empty bands cut off at 100 eV, G₀W₀'s gap is an unconverged 1.49 eV between the final edge states. Extrapolating the mesh, from 64 and 128 points, changes that by +0.01 eV. The DFT code's own correction for the incomplete basis, taken from two further runs on that finer mesh, one without it and one with it and with the program's own choice of bands and screening cutoff, changes it by −0.13 eV. The numerical error is about ±0.25 eV, mostly from the basis. The basis's share of that error isn't measured for this crystal, but is taken as 40% of the correction, and at least 0.25 eV.", "The compact d levels of Pt converge very slowly with the basis in GW, so where they form a band edge, the gap rests on the DFT code's correction for that basis, and may be off by a few tenths of an eV. Its accuracy isn't established for Pt, where the error may be larger.", "As is usual, this G₀W₀ takes only the self-energy's diagonal, and linearises the quasiparticle equation. The weights Z are from the runs without the basis correction.", "The DFT code gives the quasiparticle levels and their correction for the basis, and our own scripts extrapolate them in k-points and interpolate them onto a denser mesh of k-points.", "The remaining notes are on the crystal's structure and ground state.", "Learned potentials relaxed some other structures of this formula and put them higher, and DFT didn't calculate them, so one may still be lower."]}, "run_times": {"this_property": ["G₀W₀@r²SCAN quasiparticle energies with their ground state, 2 runs (4 atoms, 194 bands, 100 eV screening cutoff): 39 s (64 k-points) and 4.7 min (128 k-points) on 4 vCPUs (AMD EPYC).", "r²SCAN single point with band energies (4 atoms, 294 k-points, bands at 21 k-points): 2 s on 4 vCPUs (AMD EPYC).", "G₀W₀@r²SCAN quasiparticle energies without the basis correction, with their ground state (4 atoms, 128 k-points, 194 bands, 100 eV screening cutoff): 48 s on 4 vCPUs (Intel Xeon).", "G₀W₀@r²SCAN quasiparticle energies with the basis correction, with their ground state (4 atoms, 128 k-points, 135 bands, 100 eV screening cutoff): 46 s on 4 vCPUs (Intel Xeon).", "r²SCAN+SOC single point with band energies (4 atoms, 192 k-points, with a search for the band edges): 29 s on 4 vCPUs (AMD EPYC).", "Together these used 30 vCPU-minutes."]}}